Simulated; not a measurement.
{"formula": "NbSn", "space_group": "Cmcm", "property": "Mössbauer parameters", "of": {"nucleus": "119Sn"}, "method": {"name": "r²SCAN", "program": "dft", "known_error": "In our tests its isomer shifts missed 27 measured ones by 0.12 mm/s on average, and its splittings were typically a quarter off, and too large for tin(II)."}, "notes": ["The parameters are for atoms at rest. Velocities are for the γ ray of 23.87 keV. The splitting has the sign of eQVzz, for the excited level's tabulated quadrupole moment Q of −132 mb (Stone, IAEA, INDC(NDS)-0833, 2021). A site's number counts its element's sites in the structure's order.", "The isomer shift is against CaSnO₃ or SnO₂, from the density at the nucleus by a straight line that is fitted to the measured shifts of 27 sites. How well it ranks similar crystals hasn't been tested.", "Spin–orbit coupling is left out, which can move the gradients at and beside Sn. In our tests it moved some heavy elements' by next to nothing, and Bi's in Bi₂Se₃ by over half.", "Where the asymmetry is near 1, the signs and Vzz's axis say little."], "caution": "The crystal's structure or ground state is in some doubt; see the notes after the results.", "values": {"sites": {"Sn1": {"isomer_shift_mm_per_s": 1.84, "quadrupole_splitting_mm_per_s": -0.98, "Vzz_1e21_V_per_m2": 10.6, "asymmetry": 0.86, "Vzz_axis": "along c"}, "Sn2": {"isomer_shift_mm_per_s": 1.83, "quadrupole_splitting_mm_per_s": 0.96, "Vzz_1e21_V_per_m2": -11.5, "asymmetry": 0.13, "Vzz_axis": "at 18° to its shortest bond (to Nb)"}}, "mean_isomer_shift_mm_per_s": 1.83}, "structure": {"cell": {"a": 3.635, "b": 10.208, "c": 13.321}, "sites": [["Nb", "4c", 0, 0.0847, 0.25], ["Nb", "8f", 0, 0.4356, 0.1167], ["Sn", "4c", 0, 0.8001, 0.25], ["Sn", "8f", 0, 0.1447, 0.0437]], "relaxed_in": "r²SCAN", "starting_structure": "a calculated one from the Alexandria database"}, "ground_state": {"method": "r²SCAN", "program": "dft", "energy_above_hull_meV_per_atom": 70, "magnetic_order": "none"}, "notes_on_the_results": {"notes": ["By Löwdin's projections, Sn1's valence shell holds 1.32 s and 2.81 p electrons, of which the p orbital along the axis of Vzz holds 0.87 electrons, and the two across it 0.97 each on average; Sn2's valence shell holds 1.32 s and 2.72 p electrons, of which the p orbital along the axis of Vzz holds 0.99 electrons, and the two across it 0.87 each on average. These counts move charge from anions to cations, so they compare only between sites with like neighbours, and to about 0.03 electron. In our tests an imbalance of under 0.2 electron followed the gradient poorly. In a few test crystals an s electron was worth about +3.6 mm/s of shift, and a p electron −0.4.", "The remaining notes are on the crystal's structure and ground state.", "Another structure of this formula, one from Alexandria in space group P2_13, lies 13 meV per atom below the crystal."]}, "run_times": {"this_property": ["r²SCAN single point with electric field gradients, 2 runs (12 atoms): 13 s (384 k-points) and 18 s (864 k-points) on 16 vCPUs (Intel Xeon).", "r²SCAN single point (12 atoms, 384 k-points): 15 s on 16 vCPUs (Intel Xeon).", "Together these used 12 vCPU-minutes."]}}